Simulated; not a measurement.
{"formula": "PtAuAl4", "space_group": "P4/mmm", "property": "phonon-limited electrical resistivity", "method": {"name": "Harmonic phonons and their coupling to the electrons by linear response in r²SCAN, without spin–orbit coupling, and then the Boltzmann equation, whose result our own script scales to the converged plasma energy", "program": "dft", "known_error": "In our tests it gave 0.35 to 1.6 times the measured resistivities of 37 compounds, and typically 0.85 times."}, "notes": ["The mesh of phonons stands for a supercell 12 Å wide. The electrons' smearing of 0.4 eV, with which the phonons were calculated, can hide a weak charge-density wave. For the sums over the Fermi surface, the phonons and their coupling were interpolated onto a much denser mesh.", "The resistivity that is given without an axis is the inverse of the conductivity's mean over directions, the mean free path is a mean too, and the plasma energy a root mean square.", "Spin–orbit coupling is left out, which may matter with Pt and Au.", "In our tests on 20 superconductors, λ in r²SCAN was typically 1.5 times the value inferred from experiment."], "values": {"resistivity_300K_microohm_cm": 6.9, "resistivity_by_axis_300K_microohm_cm": {"a": 6.7, "c": 7.3}, "resistivity_rise_300K_percent_per_K": 0.38, "resistivity_77K_microohm_cm": 0.94, "resistivity_of_8nm_wire_along_best_of_three_axes_300K_microohm_cm": 18, "current_weighted_mean_free_path_300K_nm": 15, "drude_lifetime_300K_fs": 12, "electronic_thermal_conductivity_by_wiedemann_franz_300K_W_per_m_K": 110, "plasma_energy_eV": 7.7, "plasma_energy_by_axis_eV": {"a": 7.8, "c": 7.6}, "root_mean_square_fermi_speed_1e6_m_per_s": 1.09, "states_of_both_spins_at_fermi_level_per_eV_per_atom": 0.34, "electron_phonon_coupling_lambda": 0.39, "transport_electron_phonon_coupling": 0.37, "phonon_energy_below_which_half_of_the_transport_coupling_lies_meV": 26, "phonon_energy_below_which_half_of_the_resistivity_at_77K_lies_meV": 10}, "structure": {"cell": {"a": 4.2, "c": 6.004}, "sites": [["Pt", "1a", 0, 0, 0], ["Au", "1d", 0.5, 0.5, 0.5], ["Al", "4i", 0, 0.5, 0.2407]], "relaxed_in": "r²SCAN", "starting_structure": "a calculated one from the Alexandria database"}, "ground_state": {"method": "r²SCAN", "program": "dft", "energy_above_hull_meV_per_atom": 0, "magnetic_order": "none"}, "notes_on_the_results": {"notes": ["In μΩ cm, the resistivity is 1207 times the transport coupling, λ_tr, over the square of the plasma energy in eV, times 0.93 for how fully 300 K excites the phonons, and times 0.99 for the rest: the current favours the states that scatter least, and the bands change within kT of the Fermi level. The rise with temperature and the value at 77 K are by Ziman's formula, which at 77 K lay 10 to 80% above the full Boltzmann equation in our tests.", "The wire is a square one along a, the best of three directions at right angles, whose walls scatter every electron diffusely. Wires in other directions may differ: in our two tests on cubic metals, they gave up to 7% more in NiAl, and about twice as much in ReO₃.", "The mean free path isn't scaled to the converged plasma energy, and its convergence with the mesh for the Fermi surface wasn't checked. With an eighth of the points on the mesh for the Fermi surface, the resistivity comes out 1% lower, and the wire's differs by under 1%. The full mesh's density of states is within 3% of the converged one. The phonons' own mesh wasn't refined. At q = (0.5, 0, 0), q = (0.5, 0, 0.5), q = (0.5, 0.5, 0) and q = (0.5, 0.5, 0.5) in the reciprocal axes of the cell that is given, where a distortion would double the primitive cell, the phonons are merely interpolated, so an instability there could be missed."]}, "run_times": {"this_property": ["r²SCAN single point, 2 runs (6 atoms): 4 s (96 k-points) and 9 s (810 k-points) on 4 vCPUs (Intel Xeon).", "r²SCAN relaxation (6 atoms, 384 k-points, 6 steps): 10 s on 4 vCPUs (Intel Xeon).", "r²SCAN relaxation (6 atoms, 810 k-points, 5 steps): 7 s on 16 vCPUs (Intel Xeon).", "r²SCAN DFPT electron–phonon coupling with its ground state, Boltzmann resistivity and Eliashberg equations (6 atoms, 486 k-points, 18-point q-mesh, 9,216-point fine k- and q-mesh): 6.9 min on 60 vCPUs (Intel Xeon).", "Together these used 7.0 vCPU-hours."]}}